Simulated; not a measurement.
{"formula": "ZrSeS", "space_group": "P3m1", "property": "relaxed structure and ground state", "method": {"name": "r²SCAN", "program": "ABINIT 10.8.3", "in_general": "The crystal is relaxed with density functional theory in ABINIT, a plane-wave PAW code, using r²SCAN, a meta-GGA functional, with spin. DFT starts from a learned potential's guess (PET-MAD or PET-OMat) where that lies near the starting structure, and from the starting structure too where the guess goes far. A few collinear magnetic orders are tried wherever a moment survives, and the relaxation keeps the starting symmetry unless such an order lowers it. All this is at 0 K, for perfectly ordered crystals, without zero-point energy, spin–orbit coupling, a Hubbard U or long-range dispersion forces. ABINIT's PAW files are the JTH set, which was made with PBE.", "caveats": ["Real crystals have S and Se mixed at random. This is an ordered model, with S on one side of each layer and Se on the other."]}, "structure": {"cell": {"a": 3.748, "c": 6.266}, "sites": [["Zr", "1a", 0, 0, 0], ["Se", "1b", "1/3", "2/3", 0.2575], ["S", "1c", "2/3", "1/3", 0.7797]], "relaxed_in": "r²SCAN", "starting_structure": "a calculated one from the Materials Project", "before_relaxation": {"space_group": "P3m1", "cell": {"a": 3.75, "c": 6.235}, "sites": [["Zr", "1a", 0, 0, 0], ["Se", "1b", "1/3", "2/3", 0.2591], ["S", "1c", "2/3", "1/3", 0.7784]]}}, "values": {"volume_Å3_per_atom": 25.41, "density_g_per_cm3": 4.41, "formation_energy_eV_per_atom": -1.694, "band_gap_eV": 1.0, "least_direct_gap_eV": 1.58, "magnetic_order": "none"}, "notes_on_the_results": {"notes": ["Relaxed ZrSeS: space group P3m1, 3 atoms in the primitive cell, 25.41 Å³ per atom, 4.41 g/cm³", "Neighbours: Zr has 3 S at 2.57 Å and 3 Se at 2.70 Å [ZrS₃Se₃ octahedron]. Se has 3 Zr at 2.70 Å. S has 3 Zr at 2.57 Å. The shortest Zr–Zr distance is 3.75 Å.", "The strongest bonds, judged by their lengths, form layers, and the shortest contact between those is Se–S at 3.92 Å.", "Formation energy: −1.694 eV per atom, from ω-Zr (space group P6/mmm, lower in r²SCAN than its usual form), trigonal Se (space group P3_121) and orthorhombic S₈ (space group Fddd).", "Magnetism: no moments survive from a start with parallel spins.", "Band gap (r²SCAN): 1.00 eV, indirect, from Γ to L. The least direct gap is 1.58 eV, at Γ."]}, "run_times": {"this_calculation": ["ABINIT, r²SCAN single point (3 atoms, 75 k-points, spin-polarised, light settings): 62 s on 16 vCPUs (AMD EPYC).", "The learned potential PET-OMat, finite-difference Hessian to precondition DFT's relaxation, 2 runs (3 atoms): 9 s each on 4 vCPUs (AMD EPYC).", "ABINIT, r²SCAN relaxation, 2 runs (3 atoms, 4 steps): 2.4 min (75 k-points) and 4.2 min (288 k-points) on 16 vCPUs (AMD EPYC).", "ABINIT, r²SCAN single point with band energies (3 atoms, 144 k-points, bands at 151 k-points): 93 s on 16 vCPUs (AMD EPYC).", "Together these used 2.5 vCPU-hours."]}}